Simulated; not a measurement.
{"formula": "C9H12N6OS", "space_group": "P-1", "property": "electric field gradients and quadrupole couplings", "method": {"name": "r²SCAN+rVV10", "program": "dft", "known_error": "In our tests on 74 crystals, 83 quadrupole couplings of various elements lay typically 10% from the measured ones, and within 25% four times in five, though small ones can be far off."}, "notes": ["The gradients are for atoms at rest. Vzz is the tensor's principal value of largest size. A coupling is the size of eQVzz/h, for the isotope's tabulated quadrupole moment Q (Stone, IAEA, INDC(NDS)-0833, 2021). A site's number counts its element's sites in the structure's order.", "Our tests had no ²H, and no ¹⁴N in a molecule. Where water or a CH₃, NH₃ or NH₄ group turns, a measured coupling is an average, and can be far smaller.", "The remaining notes are on the crystal's structure and ground state.", "In a crystal of molecules, the gap in r²SCAN+rVV10 was typically 35 to 45% narrower than by G₀W₀ in our tests."], "caution": "Some of these results are doubtful; see the notes after them.", "values": {"sites": {"C1": {"Vzz_1e21_V_per_m2": -2.13, "asymmetry": 0.2}, "C2": {"Vzz_1e21_V_per_m2": -2.78, "asymmetry": 0.77}, "C3": {"Vzz_1e21_V_per_m2": 2.64, "asymmetry": 0.41}, "C4": {"Vzz_1e21_V_per_m2": -2.05, "asymmetry": 0.59}, "C5": {"Vzz_1e21_V_per_m2": 2.18, "asymmetry": 0.91}, "C6": {"Vzz_1e21_V_per_m2": 1.55, "asymmetry": 0.52}, "C7": {"Vzz_1e21_V_per_m2": 2.52, "asymmetry": 0.5}, "C8": {"Vzz_1e21_V_per_m2": 0.98, "asymmetry": 0.07}, "C9": {"Vzz_1e21_V_per_m2": 3.36, "asymmetry": 0.43}, "H1": {"Vzz_1e21_V_per_m2": 3.6, "asymmetry": 0.17, "isotope": "2H", "quadrupole_coupling_size_MHz": 0.249, "highest_NQR_line_MHz": 0.197}, "H2": {"Vzz_1e21_V_per_m2": 2.6, "asymmetry": 0.04, "isotope": "2H", "quadrupole_coupling_size_MHz": 0.18, "highest_NQR_line_MHz": 0.136}, "H3": {"Vzz_1e21_V_per_m2": 2.75, "asymmetry": 0.22, "isotope": "2H", "quadrupole_coupling_size_MHz": 0.19, "highest_NQR_line_MHz": 0.153}, "H4": {"Vzz_1e21_V_per_m2": 2.85, "asymmetry": 0.12, "isotope": "2H", "quadrupole_coupling_size_MHz": 0.197, "highest_NQR_line_MHz": 0.153}, "H5": {"Vzz_1e21_V_per_m2": 2.57, "asymmetry": 0.02, "isotope": "2H", "quadrupole_coupling_size_MHz": 0.178, "highest_NQR_line_MHz": 0.134}, "H6": {"Vzz_1e21_V_per_m2": 2.76, "asymmetry": 0.04, "isotope": "2H", "quadrupole_coupling_size_MHz": 0.191, "highest_NQR_line_MHz": 0.145}, "H7": {"Vzz_1e21_V_per_m2": 3.44, "asymmetry": 0.19, "isotope": "2H", "quadrupole_coupling_size_MHz": 0.238, "highest_NQR_line_MHz": 0.189}, "H8": {"Vzz_1e21_V_per_m2": 2.68, "asymmetry": 0.01, "isotope": "2H", "quadrupole_coupling_size_MHz": 0.185, "highest_NQR_line_MHz": 0.139}, "H9": {"Vzz_1e21_V_per_m2": 2.79, "asymmetry": 0.03, "isotope": "2H", "quadrupole_coupling_size_MHz": 0.193, "highest_NQR_line_MHz": 0.146}, "H10": {"Vzz_1e21_V_per_m2": 2.81, "asymmetry": 0.03, "isotope": "2H", "quadrupole_coupling_size_MHz": 0.194, "highest_NQR_line_MHz": 0.147}, "H11": {"Vzz_1e21_V_per_m2": 2.91, "asymmetry": 0.2, "isotope": "2H", "quadrupole_coupling_size_MHz": 0.201, "highest_NQR_line_MHz": 0.161}, "H12": {"Vzz_1e21_V_per_m2": 3.16, "asymmetry": 0.16, "isotope": "2H", "quadrupole_coupling_size_MHz": 0.219, "highest_NQR_line_MHz": 0.173}, "O": {"Vzz_1e21_V_per_m2": -12.8, "asymmetry": 0.76, "isotope": "17O", "quadrupole_coupling_size_MHz": 7.91, "highest_NQR_line_MHz": 2.18}, "N1": {"Vzz_1e21_V_per_m2": -9.67, "asymmetry": 0.2, "Vzz_axis": "at 75° to the line to its nearest atom, an H", "isotope": "14N", "quadrupole_coupling_size_MHz": 4.78, "highest_NQR_line_MHz": 3.82}, "N2": {"Vzz_1e21_V_per_m2": -6.58, "asymmetry": 0.08, "Vzz_axis": "at 87° to its shortest bond (to C)", "isotope": "14N", "quadrupole_coupling_size_MHz": 3.25, "highest_NQR_line_MHz": 2.5}, "N3": {"Vzz_1e21_V_per_m2": 5.96, "asymmetry": 0.36, "Vzz_axis": "at 40° to its shortest bond (to C)", "isotope": "14N", "quadrupole_coupling_size_MHz": 2.94, "highest_NQR_line_MHz": 2.47}, "N4": {"Vzz_1e21_V_per_m2": -7.71, "asymmetry": 0.38, "Vzz_axis": "at 87° to the line to its nearest atom, an H", "isotope": "14N", "quadrupole_coupling_size_MHz": 3.81, "highest_NQR_line_MHz": 3.22}, "N5": {"Vzz_1e21_V_per_m2": -7.38, "asymmetry": 0.11, "Vzz_axis": "at 50° to its shortest bond (to C)", "isotope": "14N", "quadrupole_coupling_size_MHz": 3.65, "highest_NQR_line_MHz": 2.84}, "N6": {"Vzz_1e21_V_per_m2": -6.09, "asymmetry": 0.37, "Vzz_axis": "at 87° to the line to its nearest atom, an H", "isotope": "14N", "quadrupole_coupling_size_MHz": 3.01, "highest_NQR_line_MHz": 2.53}, "S": {"Vzz_1e21_V_per_m2": -23.0, "asymmetry": 0.76, "isotope": "33S", "quadrupole_coupling_size_MHz": 38.6, "highest_NQR_line_MHz": 21.1}}}, "structure": {"cell": {"a": 7.56, "b": 7.814, "c": 9.572, "alpha": 74.82, "beta": 84.62, "gamma": 89.64}, "sites": [["C", "2i", 0.0836, 0.3957, 0.3244], ["C", "2i", 0.1211, 0.3494, 0.7508], ["C", "2i", 0.1449, 0.6459, 0.8225], ["C", "2i", 0.1684, 0.6466, 0.3652], ["C", "2i", 0.1937, 0.196, 0.9721], ["C", "2i", 0.2433, 0.3752, 0.3875], ["C", "2i", 0.2438, 0.4916, 0.7812], ["C", "2i", 0.2685, 0.7918, 0.835], ["C", "2i", 0.3405, 0.2131, 0.4286], ["H", "2i", 0.0288, 0.1636, 0.2885], ["H", "2i", 0.0661, 0.5936, 0.9276], ["H", "2i", 0.1108, 0.9593, 0.1082], ["H", "2i", 0.1631, 0.7836, 0.3692], ["H", "2i", 0.1919, 0.2936, 0.6682], ["H", "2i", 0.1912, 0.9026, 0.8556], ["H", "2i", 0.2746, 0.0732, 0.1722], ["H", "2i", 0.3387, 0.5433, 0.6866], ["H", "2i", 0.3556, 0.8399, 0.7347], ["H", "2i", 0.3483, 0.7439, 0.9259], ["H", "2i", 0.4473, 0.8949, 0.4589], ["H", "2i", 0.487, 0.6733, 0.4658], ["O", "2i", 0.2975, 0.0781, 0.3895], ["N", "2i", 0.0272, 0.719, 0.7099], ["N", "2i", 0.0385, 0.5687, 0.3094], ["N", "2i", 0.0749, 0.2093, 0.8812], ["N", "2i", 0.2009, 0.0627, 0.0916], ["N", "2i", 0.2916, 0.5345, 0.4127], ["N", "2i", 0.4743, 0.2135, 0.5109], ["S", "2i", 0.3621, 0.3645, 0.9294]], "relaxed_in": "r²SCAN+rVV10", "starting_structure": "a measured one from the Crystallography Open Database"}, "ground_state": {"method": "r²SCAN+rVV10", "program": "dft", "energy_above_hull_meV_per_atom": 146, "magnetic_order": "none"}, "notes_on_the_results": {"notes": ["By Löwdin's projections, N1's p orbital along the axis of Vzz holds 1.68 electrons, and the two across it 1.21 each on average; N4's p orbital along the axis of Vzz holds 1.67 electrons, and the two across it 1.29 each on average; N5's p orbital along the axis of Vzz holds 1.56 electrons, and the two across it 1.19 each on average. These counts move charge from anions to cations, so they compare only between sites with like neighbours, and to about 0.03 electron. In our tests such counts followed large changes of a gradient, but not always those of about 10%.", "Where the asymmetry is near 1, Vzz's sign and axis say little."]}, "run_times": {"this_property": ["r²SCAN+rVV10 single point with electric field gradients (58 atoms, 75 k-points): 31 s on 16 vCPUs (Intel Xeon).", "r²SCAN+rVV10 single point (58 atoms, 75 k-points): 39 s on 16 vCPUs (Intel Xeon).", "Together these used 19 vCPU-minutes."]}}